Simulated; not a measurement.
{"formula": "C10H7BrN2O2", "space_group": "P-1", "property": "relaxed structure and formation energy", "method": {"name": "r²SCAN+rVV10", "program": "dft", "known_error": "On molecular and organic crystals with hydrogen in our tests, none with a Hubbard U, it put 14 formation energies 0.1 eV per atom below their measured enthalpies, and made volumes 5% too small, on average. Its competing phases and elements may have used any of our builds. Put on one zero, their energies agreed within 0.13 meV per atom in nine of ten, but about one magnetic run in fifty ended in another state."}, "notes": ["The hull is built from a list of measured and predicted phases of these elements, in the same method. Most of those were relaxed by a learned potential and then loosely by DFT, which in a few left the potential's cell as it was.", "The formation energy leaves out zero-point energy, which matters with so much hydrogen, and in our tests those of compounds rich in N–H bonds lay 0.06 to 0.19 eV per atom below their measured enthalpies.", "The cohesive energy is relative to free atoms, and not to free molecules.", "An organic compound can lie far above the hull and still keep, since its bonds change only over high barriers.", "The groups are judged by their atoms' distances, and leave out bonds to metals.", "A label such as C1 counts that element's sites, in the structure's order.", "The formation energy is relative to graphite, H₂ molecules, O₂ molecules, N₂ molecules and solid Br₂.", "Our list of phases has no other structure of this formula, so none was compared."], "caution": "Some of these results are doubtful; see the notes after them.", "values": {"formation_energy_eV_per_atom": -0.102, "energy_above_hull_meV_per_atom": 346, "cohesive_energy_eV_per_atom": 5.11, "band_gap_eV": 1.65, "gap_is_direct": false, "least_direct_gap_eV": 1.67, "density_g_per_cm3": 1.9, "volume_Å3_per_atom": 10.59, "magnetic_order": "none", "covalent_groups_of_non_metals_per_formula_unit": {"C10H7BrN2O2": 1}, "dimensions_of_bonding": 0, "is_polar": false, "nearest_neighbours_Å": {"H–N": 1.03, "C–H": 1.08, "C–O": 1.21, "C–N": 1.29, "C–C": 1.35, "C–Br": 1.9}, "neighbours": {"C1, C2, C5, C6, C8 and C10": "1 H at 1.08 Å and 2 C at 1.35 to 1.45 Å (C–C–C 107 to 120°)", "C3": "1 N at 1.39 Å and 2 C at 1.40 Å", "C4": "1 N at 1.29 Å, 1 O at 1.38 Å and 1 C at 1.42 Å", "C7": "2 C at 1.39 Å (121° apart) and 1 Br at 1.90 Å", "C9": "2 O at 1.21 and 1.40 Å and 1 C at 1.45 Å", "H1, H2, H3, H5, H6 and H7": "1 C at 1.08 Å", "H4": "1 N at 1.03 Å, facing 1 O at 1.92 Å (N–H···O 154°)", "O1": "2 C at 1.38 and 1.40 Å (107° apart)", "O2": "1 C at 1.21 Å", "N1": "1 C at 1.29 Å and 1 N at 1.32 Å (C–N–N 118°)", "N2": "1 H at 1.03 Å, 1 N at 1.32 Å and 1 C at 1.39 Å (N–N–C 120°)", "Br": "1 C at 1.90 Å"}, "lowest_mixture_of_other_formulas": [{"formula": "C", "share_of_atoms": 0.409}, {"formula": "NH4Br", "space_group": "P-43m", "share_of_atoms": 0.273, "formation_energy_eV_per_atom": -0.6, "structure_is_from": "the Materials Project"}, {"formula": "NH4HCO3", "space_group": "Pccn", "share_of_atoms": 0.227, "formation_energy_eV_per_atom": -0.965, "structure_is_from": "the Materials Project"}, {"formula": "C3H3O3N3", "space_group": "C2/c", "share_of_atoms": 0.091, "formation_energy_eV_per_atom": -0.711, "structure_is_from": "the Materials Project"}], "energy_above_that_mixture_meV_per_atom": 346}, "measured": ["Measured at 153 K: a = 5.961 Å, b = 7.534 Å, c = 11.450 Å, α = 76.70°, β = 77.86° and γ = 85.17° (Journal of Organic Chemistry, 2005; COD 4020201). The relaxed volume is 4.7% smaller. In the measured cell, the relaxed fractional coordinates put every atom but H within 0.11 Å of its measured place, and every H within 0.27 Å. A measured place of H is often rough, above all where it was found with X-rays, which hardly see H and put it too near the atom that it is bonded to.", "Measured: volume 11.11 Å³/atom (153 K, diffraction)."], "structure": {"cell": {"a": 5.851, "b": 7.409, "c": 11.299, "alpha": 76.85, "beta": 77.7, "gamma": 86.46}, "sites": [["C", "2i", 0.0237, 0.4482, 0.3583], ["C", "2i", 0.024, 0.9485, 0.7349], ["C", "2i", 0.0455, 0.6184, 0.1476], ["C", "2i", 0.0638, 0.1177, 0.1358], ["C", "2i", 0.0822, 0.4402, 0.7312], ["C", "2i", 0.1479, 0.9485, 0.3128], ["C", "2i", 0.2569, 0.396, 0.327], ["C", "2i", 0.2793, 0.5631, 0.1169], ["C", "2i", 0.349, 0.9491, 0.2129], ["C", "2i", 0.3852, 0.4505, 0.2066], ["H", "2i", 0.0763, 0.5968, 0.5483], ["H", "2i", 0.1457, 0.8764, 0.4073], ["H", "2i", 0.1987, 0.9187, 0.6885], ["H", "2i", 0.2262, 0.2125, 0.9093], ["H", "2i", 0.2623, 0.3953, 0.7068], ["H", "2i", 0.3778, 0.6129, 0.0237], ["H", "2i", 0.4335, 0.5929, 0.8172], ["O", "2i", 0.29, 0.054, 0.1039], ["O", "2i", 0.4581, 0.1215, 0.7888], ["N", "2i", 0.0446, 0.778, 0.9431], ["N", "2i", 0.0661, 0.2694, 0.9397], ["Br", "2i", 0.4003, 0.2461, 0.4527]], "relaxed_in": "r²SCAN+rVV10", "before_relaxation": {"source": "a measured one from the Crystallography Open Database", "space_group": "P-1", "cell": {"a": 5.961, "b": 7.534, "c": 11.45, "alpha": 76.7, "beta": 77.86, "gamma": 85.17}, "sites": [["C", "2i", 0.0234, 0.4456, 0.3563], ["C", "2i", 0.0287, 0.9508, 0.7405], ["C", "2i", 0.0419, 0.6139, 0.1488], ["C", "2i", 0.0589, 0.1199, 0.1317], ["C", "2i", 0.0818, 0.4439, 0.7318], ["C", "2i", 0.1377, 0.9471, 0.3068], ["C", "2i", 0.2526, 0.3913, 0.3259], ["C", "2i", 0.2718, 0.557, 0.1193], ["C", "2i", 0.3411, 0.9498, 0.21], ["C", "2i", 0.3767, 0.4452, 0.2083], ["H", "2i", 0.059, 0.594, 0.564], ["H", "2i", 0.128, 0.885, 0.391], ["H", "2i", 0.18, 0.921, 0.704], ["H", "2i", 0.188, 0.227, 0.919], ["H", "2i", 0.239, 0.401, 0.713], ["H", "2i", 0.357, 0.6, 0.036], ["H", "2i", 0.478, 0.595, 0.81], ["O", "2i", 0.2853, 0.0558, 0.1027], ["O", "2i", 0.4702, 0.12, 0.7886], ["N", "2i", 0.046, 0.776, 0.9458], ["N", "2i", 0.0697, 0.275, 0.9381], ["Br", "2i", 0.3963, 0.241, 0.4498]]}}, "notes_on_the_results": {"notes": ["DFT reaches this structure both by itself and after a learned potential has taken the relaxation's first steps. No distortion of lower symmetry was looked for, except any that an order of spins or orbitals brings, so the crystal may be unstable against one.", "The strongest bonds, judged by their lengths, form separate C₁₀H₇O₂N₂Br groups, and the shortest contact between those is H–O at 1.92 Å. Between atoms other than H it is O–N at 2.87 Å.", "No moments survive from a start with parallel spins.", "The band gap is indirect, from the zone-boundary point k = (0.5, 0.5, 0) to the zone-boundary point k = (0.5, 0.5, 0.5). At their nearest, the two edges' k-points lie 0.29 Å⁻¹ apart. The least direct gap lies at the zone-boundary point k = (0.5, 0.5, 0). Here k is in the reciprocal axes of the conventional cell.", "In our tests on crystals of molecules, so narrow a gap in r²SCAN+rVV10 was typically 25 to 40% narrower than HSE06's, which may itself be too narrow."]}, "run_times": {"relaxation_and_ground_state": ["The learned potential PET-MAD, first guess at the structure, which DFT may not use (44 atoms): 40 s on 4 vCPUs (AMD EPYC).", "r²SCAN+rVV10 single point, 2 runs (44 atoms, 24 k-points, spin-polarised): 10 to 13 s each on 16 vCPUs (AMD EPYC).", "r²SCAN+rVV10 relaxation, 5 runs (44 atoms): from 10 s (24 k-points, 2 steps) to 31 s (18 k-points, 11 steps) on 16 vCPUs (AMD EPYC), summing to 1.9 min.", "r²SCAN+rVV10 single point with band energies, 3 runs (44 atoms, 24 k-points): from 9 s (bands at 15 k-points) to 25 s (bands at 108 k-points) on 16 vCPUs (AMD EPYC), summing to 48 s.", "Together these used 52 vCPU-minutes."]}}